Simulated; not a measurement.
{"title": "Infrared bands before and after a step. Co-reactant's ligand exchange, on amorphous SiO₂ with 4.1 OH per nm²: first HfCl₄ binds at O–H and loses Cl as HCl; then the grafted group loses Cl as HCl to another O–H; and in this step H₂O replaces the grafted group's Cl with OH, releasing HCl", "sort": "co-reactant's ligand exchange", "process": "Steps of this sort occur in a co-reactant's half-cycle of atomic layer deposition. These molecules and this surface are one of many combinations that were calculated for comparison, and need not be a working process.", "equation": "(O)₂HfCl₂* + H₂O → (O)₂HfCl(OH)* + HCl", "notation": "A star marks what is bound to the surface. The atoms before a grafted atom count the surface's hydrogens that its ligands have taken, and it may be bonded to more.", "surface": "amorphous SiO₂ with 4.1 OH per nm², carrying the product of O–H* + HfCl₄ → O–HfCl₃* + HCl, and then of O–H* + O–HfCl₃* → (O)₂HfCl₂* + HCl. Its Hf atom is bonded to two O and one OH of the face's own", "molecules": ["HfCl₄, hafnium tetrachloride", "H₂O, water", "HCl, hydrogen chloride"], "series": [{"series": "on several surfaces: first HfCl₄ binds at X–H and loses Cl as HCl; then the grafted group loses Cl as HCl to another X–H; and in this step H₂O replaces the grafted group's Cl with OH, releasing HCl", "what_changes": "the surface", "here": "amorphous SiO₂ with 4.1 OH per nm²"}, {"series": "on amorphous SiO₂ with 4.1 OH per nm²: first MCl₄ binds at O–H and loses Cl as HCl; then the grafted group loses Cl as HCl to another O–H; and in this step H₂O replaces the grafted group's Cl with OH, releasing HCl", "what_changes": "the central atom M", "here": "Hf"}, {"series": "on amorphous SiO₂ with 4.1 OH per nm²: first HfL₄ binds at O–H and loses L as HL; then the grafted group loses L as HL to another O–H; and in this step H₂O replaces the grafted group's L with OH, releasing HL", "what_changes": "the ligand L", "here": "Cl"}], "method": {"structures": "The slab was cut from a glass that the learned potential PET-MAD-S 1.6 quenched from the melt, and that r²SCAN+rVV10 relaxed to zero stress. Its lower part is held, and the cut bonds there are capped with H or OH. That potential chose which silanols to condense, and annealed the top, and r²SCAN+rVV10 then chose among several forms. This is one patch of 1.5 nm² of one glass, whose sites differ from each other and from other patches'. It has strained small rings, and hollows about 5 Å deep. The first exchange was kept to silanols with another Si's within 3.2 Å, so that a second is in reach. A learned potential (or in a few steps a rule) proposed the step's product, and r²SCAN+rVV10 in our DFT code relaxed it and the surface before the step. Lower forms may exist. The periodic cell is 12.05 by 12.04 Å at 91°, with about 10 Å of vacuum along z. For this record each method relaxed all but the 34 held atoms again, in that same cell, by our quasi-Newton optimiser on VASP's forces, to 0.015 eV/Å unless a doubt says otherwise.", "dft": "Plane-wave PAW DFT in VASP 6.6.1, with a cutoff of 520 eV, the Γ point alone, Gaussian smearing of 0.01 eV, a dipole correction, and no spin unless a note says so. A value is r²SCAN+rVV10's unless it names another method.", "vibrations": "Each method's force constants are from central differences of its forces, at ±0.03 Å, or ±0.015 Å for an H on C, N, O, F or another H. Only the atoms whose positions are listed move: the added and the reacting groups, some other groups whose bond to H the step stretches, shortens or turns, and some of the atoms that hold them. The others are held in place, and atoms that a translation of the slab relates share their constants.", "bands": "A band gathers nearby modes with one assignment, and gives their summed intensity and their mean wavenumber, weighted by the intensities of r²SCAN+rVV10's modes. Another method's modes, and those with every moving H replaced by D, are matched by overlap, and left out where that is poor. Modes under 300 cm⁻¹ aren't given, nor the slab's own, nor most that are dark because like groups move out of phase. A band's coupling is the kinetic energy that the held neighbours would have as free masses, as a share of its own. It's stated from 4%, where the band is less sure, and the band is left out from 8%, or from 30% for a ligand's own motion. Some that are given still lie among the slab's own phonons, and would mix with them.", "assignments": "Our code makes the assignments, by each bond's share of the potential energy and the bends' kinetic energies. Shares are rough for bends, and for bonds in a ring or a bridge, so a name with a share under half is unsure too. “On” lists a group's bonded neighbours, and a dash says nothing of a bond's order. Symmetric and antisymmetric compare a bridge's bonds to like atoms, and otherwise the like bonds of the atom that is named first. A skeletal bend changes the directions of the named atom's bonds to heavy atoms. Its share is scaled down above 1100 cm⁻¹, where such motion is mostly recoil. A group is called hydrogen-bonded if its H points towards a C, N, O or F within 2.2 Å, and weakly so within 2.6 Å. Those limits are 2.3 and 2.9 Å for a heavier chalcogen or halogen, and 1.8 and 2.05 Å for a hydride. A force constant is the Cartesian one between the bond's two atoms, along the bond, and not a valence one.", "intensities": "An intensity is the usual double-harmonic one, per mole of cells, for only the named directions of the field. The normal one is from the slope of the whole cell's dipole, so it includes the slab's screening, and is that for a field in the vacuum. That slope is found from the forces in fields of ±0.1 V/Å in PBEsol, and otherwise from the displacements. The in-plane one sums both directions, from PBEsol's Born charges by perturbation theory, with no dipole correction. These are rough on so few k-points, and what their sum misses zero by is taken off the slab's own heavy atoms. ", "anharmonicity": "“With anharmonicity” is an estimate for stretches of H, which takes each bond as a Morse oscillator whose exponent is from DFT's forces at ±0.06 Å, with one exponent for all of a carbon's H. It's rough for hydrogen-bonded groups."}, "known_errors": ["Against 27 measured bands of groups on oxides and nitrides, mostly as powders or films, r²SCAN+rVV10's wavenumbers (with anharmonicity for stretches of H, and otherwise harmonic) are a median 1.5% off, or 27 cm⁻¹, with 11 too high. 25 are within 6%, and the worst is 9% off. Of 24 differences of 20 cm⁻¹ or more between like bands, 19 have the right sign, and their median error is 60%. 2 more measured bands couldn't be matched with a calculated one. 1 hadn't finished, and couldn't turn the verdict. That missed our marks, which were a median of 2.5%, nine in ten within 6%, four signs in five, and differences to 50%.", "Intensities weren't checked on surfaces. In 21 measured bands of 8 small gases, r²SCAN+rVV10's are a median 18% off, and lie between 0.7 and 1.6 times the measured ones, which are themselves unsure by 10 to 20%.", "The former's intensities of over 10 km/mol changed by a median of under 1% (at most 87%).", "The former's intensities of over 10 km/mol changed by a median 3% (at most 25%).", "Wavenumbers are unscaled, and are for this one structure at rest, with its periodic images moving in phase. Overtones, Fermi resonances, line widths, temperature, other conformers and sites, and coupling to groups that are held are all left out."], "before_the_step": {"moving_atoms": "HfSi₃HO₃Cl₂", "modes_given": "7 of 30", "bands": [{"assignment": "O–H stretch of weakly hydrogen-bonded OH on Hf and Si", "at": "O98", "modes": 1, "harmonic_per_cm": {"r²SCAN+rVV10": 3645, "rev-vdW-DF2": 3504, "PBEsol": 3453, "HSE06-D3(BJ)": 3718}, "with_anharmonicity_per_cm": 3447, "harmonic_with_D_per_cm": 2654, "bond_Å": {"r²SCAN+rVV10": 0.971, "rev-vdW-DF2": 0.983, "PBEsol": 0.986, "HSE06-D3(BJ)": 0.967}, "force_constant_eV_per_Å2": 45.1, "hydrogen_bond": "2.37 Å from H to Cl"}, {"assignment": "Si–O stretch of O on Hf and Si", "at": "O95", "share_percent": 55, "mixed_with": "symmetric Hf–O stretch of O on Hf and Si (21%); motion of the slab's own bonds (16%)", "modes": 1, "harmonic_per_cm": {"r²SCAN+rVV10": 1121, "rev-vdW-DF2": 1086, "PBEsol": 1089, "HSE06-D3(BJ)": 1130}, "harmonic_with_D_per_cm": 1120, "bond_Å": {"r²SCAN+rVV10": 1.597, "rev-vdW-DF2": 1.609, "PBEsol": 1.61, "HSE06-D3(BJ)": 1.594}, "force_constant_eV_per_Å2": 27.8}, {"assignment": "bend of OH on Hf and Si", "at": "O98", "share_percent": 73, "modes": 1, "harmonic_per_cm": {"r²SCAN+rVV10": 1029, "rev-vdW-DF2": 998, "PBEsol": 970, "HSE06-D3(BJ)": 1032}}, {"assignment": "Si–O stretch of O on Hf and Si", "at": "O96", "share_percent": 57, "mixed_with": "antisymmetric Hf–O stretch of O on Hf and Si (19%)", "modes": 1, "harmonic_per_cm": {"r²SCAN+rVV10": 1012, "rev-vdW-DF2": 981, "PBEsol": 994, "HSE06-D3(BJ)": 1019}, "harmonic_with_D_per_cm": 1015, "bond_Å": {"r²SCAN+rVV10": 1.605, "rev-vdW-DF2": 1.616, "PBEsol": 1.614, "HSE06-D3(BJ)": 1.602}, "force_constant_eV_per_Å2": 26.7}, {"assignment": "Si–O stretch of OH on Hf and Si", "at": "O98", "modes": 1, "harmonic_per_cm": {"r²SCAN+rVV10": 811, "rev-vdW-DF2": 780, "PBEsol": 794, "HSE06-D3(BJ)": 824}, "bond_Å": {"r²SCAN+rVV10": 1.682, "rev-vdW-DF2": 1.696, "PBEsol": 1.689, "HSE06-D3(BJ)": 1.675}, "force_constant_eV_per_Å2": 17.6}, {"assignment": "bend of OH on Hf and Si", "at": "O98", "coupling_percent": 6, "modes": 1, "harmonic_per_cm": {"r²SCAN+rVV10": 504, "rev-vdW-DF2": 496, "PBEsol": 527, "HSE06-D3(BJ)": 506}, "harmonic_with_D_per_cm": 380}, {"assignment": "Hf–Cl stretch of Cl on Hf", "at": "Cl101", "coupling_percent": 5, "modes": 1, "harmonic_per_cm": {"r²SCAN+rVV10": 396, "rev-vdW-DF2": 387, "PBEsol": 393, "HSE06-D3(BJ)": 397}, "harmonic_with_D_per_cm": 399, "bond_Å": {"r²SCAN+rVV10": 2.309, "rev-vdW-DF2": 2.317, "PBEsol": 2.305, "HSE06-D3(BJ)": 2.305}, "force_constant_eV_per_Å2": 16.2}], "strongest_left_out_for_their_coupling": ["Hf–Cl stretch of Cl on Hf", "skeletal bend at Hf on two Cl and three O", "Hf–O stretch of OH on Hf and Si"], "agreement": "rev-vdW-DF2's wavenumbers lie a mean 3.0% below r²SCAN+rVV10's, and it agrees on the order of 3 of 3 pairs of bands 20 to 200 cm⁻¹ apart. PBEsol's wavenumbers lie a mean 2.0% below r²SCAN+rVV10's, and it agrees on the order of 3 of 3 pairs of bands 20 to 200 cm⁻¹ apart. HSE06-D3(BJ)'s wavenumbers lie a mean 0.9% above r²SCAN+rVV10's, and it agrees on the order of 3 of 3 pairs of bands 20 to 200 cm⁻¹ apart.", "positions_Å": "Si72 8.17 6.63 13.43; Si74 7.62 1.76 13.63; Si79 11.12 6.69 13.58; O95 8.24 5.36 14.39; O96 8.07 2.64 14.89; O98 10.91 5.43 14.67; H99 11.71 4.98 15.00; Hf100 9.11 4.14 15.57; Cl101 8.25 4.73 17.63; Cl102 11.19 3.04 16.26"}, "after_the_step": {"moving_atoms": "HfSi₃H₂O₄Cl", "modes_given": "8 of 33", "bands": [{"assignment": "O–H stretch of OH on Hf", "at": "O103", "modes": 1, "harmonic_per_cm": {"r²SCAN+rVV10": 3880, "rev-vdW-DF2": 3761, "PBEsol": 3785, "HSE06-D3(BJ)": 3936}, "with_anharmonicity_per_cm": 3695, "harmonic_with_D_per_cm": 2828, "bond_Å": {"r²SCAN+rVV10": 0.957, "rev-vdW-DF2": 0.967, "PBEsol": 0.967, "HSE06-D3(BJ)": 0.955}, "force_constant_eV_per_Å2": 51.9}, {"assignment": "O–H stretch of weakly hydrogen-bonded OH on Hf and Si", "at": "O98", "modes": 1, "harmonic_per_cm": {"r²SCAN+rVV10": 3643, "rev-vdW-DF2": 3505, "PBEsol": 3453, "HSE06-D3(BJ)": 3719}, "with_anharmonicity_per_cm": 3444, "harmonic_with_D_per_cm": 2652, "bond_Å": {"r²SCAN+rVV10": 0.971, "rev-vdW-DF2": 0.982, "PBEsol": 0.986, "HSE06-D3(BJ)": 0.967}, "force_constant_eV_per_Å2": 45.1, "hydrogen_bond": "2.37 Å from H to Cl"}, {"assignment": "Si–O stretch of O on Hf and Si", "at": "O95", "share_percent": 57, "mixed_with": "symmetric Hf–O stretch of O on Hf and Si (19%); motion of the slab's own bonds (17%)", "modes": 1, "harmonic_per_cm": {"r²SCAN+rVV10": 1127, "rev-vdW-DF2": 1092, "PBEsol": 1095, "HSE06-D3(BJ)": 1135}, "harmonic_with_D_per_cm": 1126, "bond_Å": {"r²SCAN+rVV10": 1.593, "rev-vdW-DF2": 1.605, "PBEsol": 1.606, "HSE06-D3(BJ)": 1.59}, "force_constant_eV_per_Å2": 28.8}, {"assignment": "Si–O stretch of O on Hf and Si", "at": "O95 O96", "share_percent": 53, "mixed_with": "antisymmetric Hf–O stretch of O on Hf and Si (15%)", "modes": 1, "harmonic_per_cm": {"r²SCAN+rVV10": 1028, "rev-vdW-DF2": 995, "PBEsol": 1002, "HSE06-D3(BJ)": 1035}, "harmonic_with_D_per_cm": 1025, "bond_Å": {"r²SCAN+rVV10": 1.598, "rev-vdW-DF2": 1.61, "PBEsol": 1.608, "HSE06-D3(BJ)": 1.595}, "force_constant_eV_per_Å2": 28.1}, {"assignment": "bend of OH on Hf and Si", "at": "O98", "share_percent": 64, "mixed_with": "Si–O stretch of O on Hf and Si (17%)", "modes": 1, "harmonic_per_cm": {"r²SCAN+rVV10": 1014, "rev-vdW-DF2": 983, "PBEsol": 963, "HSE06-D3(BJ)": 1017}}, {"assignment": "Si–O stretch of OH on Hf and Si", "at": "O98", "modes": 1, "harmonic_per_cm": {"r²SCAN+rVV10": 818, "rev-vdW-DF2": 788, "PBEsol": 804, "HSE06-D3(BJ)": 832}, "bond_Å": {"r²SCAN+rVV10": 1.679, "rev-vdW-DF2": 1.692, "PBEsol": 1.685, "HSE06-D3(BJ)": 1.672}, "force_constant_eV_per_Å2": 18.1}, {"assignment": "Hf–O stretch of OH on Hf", "at": "O103", "share_percent": 79, "coupling_percent": 13, "modes": 1, "harmonic_per_cm": {"r²SCAN+rVV10": 724, "rev-vdW-DF2": 704, "PBEsol": 717, "HSE06-D3(BJ)": 728}, "harmonic_with_D_per_cm": 701, "bond_Å": {"r²SCAN+rVV10": 1.901, "rev-vdW-DF2": 1.911, "PBEsol": 1.9, "HSE06-D3(BJ)": 1.894}, "force_constant_eV_per_Å2": 27.5}, {"assignment": "bend of OH on Hf and Si", "at": "O98", "coupling_percent": 5, "modes": 1, "harmonic_per_cm": {"r²SCAN+rVV10": 511, "rev-vdW-DF2": 492, "PBEsol": 524, "HSE06-D3(BJ)": 507}, "harmonic_with_D_per_cm": 386}], "strongest_left_out_for_their_coupling": ["skeletal bend at Hf on Cl and four O", "bend of OH on Hf", "antisymmetric Hf–O stretch of O on Hf and Si", "Hf–O stretch of OH on Hf and Si"], "agreement": "rev-vdW-DF2's wavenumbers lie a mean 3.3% below r²SCAN+rVV10's, and it agrees on the order of 4 of 4 pairs of bands 20 to 200 cm⁻¹ apart. PBEsol's wavenumbers lie a mean 2.3% below r²SCAN+rVV10's, and it agrees on the order of 4 of 4 pairs of bands 20 to 200 cm⁻¹ apart. HSE06-D3(BJ)'s wavenumbers lie a mean 0.8% above r²SCAN+rVV10's, and it agrees on the order of 4 of 4 pairs of bands 20 to 200 cm⁻¹ apart.", "positions_Å": "Si72 8.17 6.62 13.44; Si74 7.62 1.76 13.63; Si79 11.13 6.69 13.57; O95 8.23 5.34 14.38; O96 8.06 2.63 14.90; O98 10.93 5.43 14.67; H99 11.72 4.97 15.00; Hf100 9.13 4.13 15.57; Cl102 11.23 3.04 16.27; O103 8.47 4.64 17.27; H105 7.71 5.10 17.64"}, "difference_spectrum": {"about": "r²SCAN+rVV10's harmonic spectrum of the moving groups alone, after the step less before, for a field along the normal, with Gaussian lines 20 cm⁻¹ wide at half height. These are its largest peaks above 950 cm⁻¹ that come from the bands given, each as the km/mol of one line of the same height. A band that only shifts makes a loss beside a gain, though one of the two can be too low or too weak to be listed. Gases aren't included. Nor are any groups that were held, whose intensities can change by as much or more, as an adsorbate screens or turns them.", "peaks": [{"per_cm": 3880, "mostly": "O–H stretch of OH on Hf"}, {"per_cm": 3655, "mostly": "O–H stretch of weakly hydrogen-bonded OH on Hf and Si"}, {"per_cm": 3637, "mostly": "O–H stretch of weakly hydrogen-bonded OH on Hf and Si"}, {"per_cm": 1134, "mostly": "Si–O stretch of O on Hf and Si"}, {"per_cm": 1116, "mostly": "Si–O stretch of O on Hf and Si"}, {"per_cm": 1028, "mostly": "Si–O stretch of O on Hf and Si"}, {"per_cm": 1009, "mostly": "Si–O stretch of O on Hf and Si"}], "held_groups": "By PBEsol's forces in fields of ±0.1 V/Å, and with each bond as a local mode, the held bonds' stretches' summed normal intensity goes from 214 to 224 km/mol for 3 O–H."}, "run_times": ["r²SCAN+rVV10 relaxation in VASP, after a rough warm-up in PBEsol, 2 runs (102 to 103 atoms): 872 to 1,337 s each on 32 vCPUs (AMD EPYC).", "r²SCAN+rVV10 force constants and dipole derivatives by finite differences in VASP, after a rough warm-up in PBEsol, 10 runs (102 to 103 atoms): 1,174 to 4,928 s each on 32 vCPUs (AMD EPYC, Intel Xeon).", "rev-vdW-DF2 relaxation in VASP, after a rough warm-up in PBEsol, 2 runs (102 to 103 atoms): 1,578 to 2,108 s each on 16 vCPUs (AMD EPYC).", "rev-vdW-DF2 force constants and dipole derivatives by finite differences in VASP, after a rough warm-up in PBEsol, 9 runs (102 to 103 atoms): 1,017 to 7,365 s each on 16 vCPUs (AMD EPYC, Intel Xeon).", "PBEsol relaxation in VASP, after a rough warm-up in PBEsol, 2 runs (102 to 103 atoms): 825 to 980 s each on 16 vCPUs (AMD EPYC).", "PBEsol force constants and dipole derivatives by finite differences in VASP, after a rough warm-up in PBEsol, 9 runs (102 to 103 atoms): 435 to 3,435 s each on 16 vCPUs (AMD EPYC, Intel Xeon).", "PBEsol Born charges by perturbation theory in VASP, after a rough warm-up in PBEsol, 2 runs (102 to 103 atoms): 2,331 to 6,747 s each on 16 vCPUs (AMD EPYC).", "PBEsol forces in two fields along the normal in VASP, after a rough warm-up in PBEsol, 2 runs (102 to 103 atoms): 320 to 838 s each on 16 vCPUs (AMD EPYC).", "HSE06-D3(BJ) relaxation in VASP, after a rough warm-up in PBEsol, 2 runs (102 to 103 atoms): 4,023 to 7,289 s each on 32 vCPUs (AMD EPYC).", "HSE06-D3(BJ) force constants and dipole derivatives by finite differences in VASP, after a rough warm-up in PBEsol, 14 runs (102 to 103 atoms): 4,810 to 11,664 s each on 32 vCPUs (AMD EPYC, Intel Xeon)."]}